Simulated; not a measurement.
{"formula": "Li4Al3Ge3O12I", "space_group": "P-43n", "property": "Pockels effect", "method": {"name": "r²SCAN perturbation theory for χ⁽²⁾, the Raman tensors, the Born charges and the vibrations at Γ, in a clamped cell at 0 K and at low optical frequency", "program": "The DFT code, with our own scripts for combining those by Veithen, Gonze and Ghosez's formula", "known_error": "In our tests on ten bulk crystals with gaps over 1.5 eV in r²SCAN, a main entry was typically 16% from the measured one and 0.6 to 1.3 times it, but three or four times off against films of AlN and GaN, and other entries were rougher."}, "notes": ["r is in Voigt's notation, with x, y and z along a, b and c. Symmetry gives the entries that aren't listed, and all change sign in the inverted crystal.", "Each largest value is over all polarisations of the light and directions of the field. The field's sense, which isn't given, is the one that makes r positive, and its parts' signs follow that.", "A field E changes the refractive index n by −n³rE/2.", "A direction in square brackets is a lattice vector's.", "The values leave out spin–orbit coupling.", "The remaining notes are on the crystal's structure and ground state.", "The gap in r²SCAN is typically 20 to 30% too narrow, by our tests.", "With spin–orbit coupling a gap in r²SCAN is usually too narrow, so it needn't be nearer the real one than the gap without."], "caution": "The crystal's structure or ground state is in some doubt; see the notes after the results.", "values": {"largest_r_pm_per_V": 0.83, "largest_n3r_pm_per_V": 3.61, "largest_n3r_over_the_permittivity_along_the_field_pm_per_V": 0.67, "of_the_largest_r": {"light_polarised": "along [111]", "field": "along [111]", "electrons_part_pm_per_V": 0.51, "ions_part_pm_per_V": 0.32, "clamped_permittivity_along_the_field": 5.39, "vibrations_that_give_most": [{"frequency_cm-1": 280, "part_pm_per_V": 0.3, "kinetic_energy": "76% on O and 14% on Ge"}, {"frequency_cm-1": 363, "part_pm_per_V": 0.27, "kinetic_energy": "40% on O, 29% on Li, 18% on Ge and 13% on Al"}, {"frequency_cm-1": 822, "part_pm_per_V": -0.19, "kinetic_energy": "81% on O and 13% on Al"}]}, "r_pm_per_V": {"r41": -0.72}, "electrons_parts_pm_per_V": {"r41": -0.44}, "ions_parts_pm_per_V": {"r41": -0.28}, "refractive_index": 1.632}, "structure": {"cell": {"a": 8.725}, "sites": [["Li", "8e", 0.1897, 0.1897, 0.1897], ["Al", "6c", 0.25, 0.5, 0], ["Ge", "6d", 0.25, 0, 0.5], ["O", "24i", 0.0926, 0.3602, 0.6404], ["I", "2a", 0, 0, 0]], "relaxed_in": "r²SCAN", "starting_structure": "a calculated one from the Materials Project"}, "ground_state": {"method": "r²SCAN", "program": "dft", "energy_above_hull_meV_per_atom": 0, "magnetic_order": "none"}, "notes_on_the_results": {"notes": ["The electrons' response keeps r²SCAN's own gap, which is about 3.9 eV on its k-mesh, though a mesh can miss the band edges. The cell is clamped, as above its acoustic resonances, so the part that a piezoelectric strain adds is left out.", "The product n³r is largest for about the same light and field as r.", "The ratio of n³r to the clamped permittivity along the field is largest for about the same light and field as r.", "The remaining notes are on the crystal's structure and ground state.", "The competing phase LiI in space group P6_3mc has its ions in tetrahedra, and isn't the usual form, which is rock salt.", "The ground state's band edges weren't searched for again with spin–orbit coupling, so its gap with that may be too wide."]}, "run_times": {"this_property": ["r²SCAN DFPT Raman tensors and χ⁽²⁾ with their ground state (46 atoms, 2×2×2 k-mesh, 3×3×3 k-mesh for the density and further k-points of its own for the field's response): 4.9 min on 16 vCPUs (Intel Xeon).", "r²SCAN DFPT Γ-point phonons, permittivity and Born charges with their ground state (46 atoms, 3×3×3 k-mesh, further k-points of its own for the field's response): 2.1 min on 16 vCPUs (Intel Xeon).", "Together these used 1.9 vCPU-hours."]}}